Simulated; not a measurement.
{"formula": "CsRb2TcBr8", "space_group": "P2/m", "property": "relaxed structure and formation energy", "method": {"name": "r²SCAN+rVV10", "program": "dft"}, "notes": ["A learned potential took the relaxation's first steps, and DFT finished it. No distortion of lower symmetry was looked for, except any that an order of spins or orbitals brings, so the crystal may be unstable against one.", "The hull is built from a list of measured and predicted phases of these elements, in the same method. Most of those were relaxed by a learned potential and then loosely by DFT, which in a few left the potential's cell as it was.", "In our tests the cohesive energies of 22 transition metals missed by 0.4 eV per atom on average, and a compound carries its elements' errors in proportion.", "The density takes Tc's mass number as 98.", "A label such as Br1 counts that element's sites, in the structure's order.", "The formation energy is relative to bcc Cs, bcc Rb, hcp Tc and solid Br₂.", "Our list of phases has no other structure of this formula, so none was compared.", "Technetium has no stable isotope, so this crystal is radioactive.", "Without a U, r²SCAN+rVV10 can turn an insulating oxide or halide with moments into a metal.", "r²SCAN+rVV10 can give a metal moments that are too large, or that the real one lacks, and can choose the wrong order."], "caution": "Some of these results are doubtful; see the notes after them.", "values": {"formation_energy_eV_per_atom": -1.295, "energy_above_hull_meV_per_atom": 53, "cohesive_energy_eV_per_atom": 3.04, "band_gap_eV": 0.0, "states_at_fermi_level_per_eV_per_atom": 0.001, "unenhanced_sommerfeld_coefficient_mJ_per_K2_per_mol_of_atoms": 0.004, "density_g_per_cm3": 4.32, "volume_Å3_per_atom": 33.38, "magnetic_order": "antiferromagnetic", "kind_of_order_is_decided_in_this_method": false, "net_moment_μB_per_formula_unit": 0.0, "dimensions_of_bonding": 3, "is_polar": false, "nearest_neighbours_Å": {"Tc–Br": 2.52, "Br–Br": 2.95, "Rb–Br": 3.31, "Cs–Br": 3.85}, "neighbours": {"Cs": "12 Br (6 at 3.85, 4 at 3.89 and 2 at 4.11 Å) [distorted CsBr₁₂ icosahedron]", "Rb": "10 Br at 3.31 to 3.62 Å", "Tc": "6 Br (4 at 2.52 and 2 at 2.53 Å) [TcBr₆ octahedron]", "Br1": "1 Tc at 2.53 Å, 2 Rb at 3.62 Å and 2 Cs at 3.85 and 4.11 Å", "Br2": "2 Br at 2.95 and 3.10 Å, 2 Rb at 3.31 and 3.33 Å and 2 Cs at 3.89 Å", "Br3": "1 Tc at 2.52 Å, 3 Rb (1 at 3.39, 1 at 3.52 and 1 at 3.61 Å) and 1 Cs at 3.85 Å"}, "lowest_mixture_of_other_formulas": [{"formula": "Cs2TcBr6", "space_group": "Fm-3m", "share_of_atoms": 0.375, "formation_energy_eV_per_atom": -1.366, "structure_is_by_analogy": true}, {"formula": "Rb2TcBr6", "space_group": "Fm-3m", "share_of_atoms": 0.375, "formation_energy_eV_per_atom": -1.314, "structure_is_by_analogy": true}, {"formula": "RbBr3", "space_group": "Pnma", "share_of_atoms": 0.167, "formation_energy_eV_per_atom": -1.063, "structure_is_by_analogy": true}, {"formula": "RbBr", "space_group": "Pm-3m", "share_of_atoms": 0.083, "formation_energy_eV_per_atom": -1.985, "structure_is_from": "the Materials Project"}], "energy_above_that_mixture_meV_per_atom": 53}, "structure": {"cell": {"a": 6.045, "b": 7.199, "c": 9.582, "beta": 106.13}, "sites": [["Cs", "1a", 0, 0, 0], ["Rb", "2n", 0.3464, 0.5, 0.6812], ["Tc", "1c", 0, 0, 0.5], ["Br", "2m", 0.3484, 0, 0.7193], ["Br", "2n", 0.2455, 0.5, 0.0033], ["Br", "4o", 0.1683, 0.2454, 0.3721]], "relaxed_in": "r²SCAN+rVV10", "before_relaxation": {"source": "a calculated one from the Alexandria database", "space_group": "P2/m", "cell": {"a": 6.217, "b": 7.423, "c": 10.027, "beta": 105.29}, "sites": [["Cs", "1a", 0, 0, 0], ["Rb", "2n", 0.3376, 0.5, 0.6849], ["Tc", "1c", 0, 0, 0.5], ["Br", "2m", 0.333, 0, 0.7115], ["Br", "2n", 0.2465, 0.5, 0.0051], ["Br", "4o", 0.1725, 0.2411, 0.3811]]}}, "notes_on_the_results": {"notes": ["The states at the Fermi level are averaged over about 0.1 eV. The mesh of k-points doesn't resolve so few, so they and the Sommerfeld coefficient are only rough.", "The RbBr in the mixture lies 3 meV per atom below its usual form, which is in space group Fm-3m (COD 9009737).", "The magnetic order is undecided, since the orders that were compared may have ended in different structures or states.", "Any gap is under 0.05 eV, as the valence and conduction bands touch or nearly do."], "on_the_method": {"known_error": "On compounds with a large volume per atom in our tests, it missed measured formation enthalpies by 0.06 eV per atom and volumes by 1.7% on average. Its competing phases and elements may have used any of our builds. Put on one zero, their energies agreed within 0.13 meV per atom in nine of ten, but about one magnetic run in fifty ended in another state."}}, "run_times": {"relaxation_and_ground_state": ["The learned potential PET-MAD, first guess at the structure, which DFT may not use (12 atoms): 15 s on 4 vCPUs (AMD EPYC).", "r²SCAN+rVV10 single point, 2 runs (12 atoms): 15 s (54 k-points, light settings) and 25 s (24 k-points, spin-polarised) on 4 vCPUs (Intel Xeon).", "r²SCAN+rVV10 single point, 15 runs (spin-polarised): from 9 s (12 atoms, 54 k-points, light settings) to 46 s (24 atoms, 120 k-points) on 16 vCPUs (Intel Xeon), summing to 5.0 min.", "r²SCAN+rVV10 relaxation (12 atoms, 90 k-points, spin-polarised, 6 steps): 28 s on 16 vCPUs (Intel Xeon).", "r²SCAN+rVV10 single point (24 atoms, 48 k-points, spin-polarised): 3.2 min on 16 vCPUs (Intel Xeon).", "r²SCAN+rVV10 single point with band energies, 3 runs (24 atoms, 48 k-points, spin-polarised): from 38 s (bands at 26 k-points) to 68 s (bands at 40 k-points) on 16 vCPUs (Intel Xeon), summing to 2.7 min.", "Together these used 3.1 vCPU-hours."]}}